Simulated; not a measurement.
{"formula": "IrBr3", "space_group": "P-31m", "property": "band gap", "method": {"name": "HSE06, without phonons or spin–orbit coupling, but for the values that name the coupling", "program": "dft", "known_error": "In our tests on nine compounds of Pd, Pt or Ir without moments, none an oxide, fluoride or chloride, HSE06 missed the measured gap by 0.3 eV on average, either way."}, "notes": ["If this gap lies between the filled and the empty d levels of Ir, excitations within that shell can absorb light far below it.", "HSE06's band edges were sought on its k-mesh, at points where the ground state's bands lie at or near their edges, and where its own levels pointed to a narrower gap. So a place that symmetry doesn't fix is usually taken from those bands, and is only rough.", "The change that spin–orbit coupling makes to the gap is from HSE06 made self-consistent with it.", "Coordinates of k are in the reciprocal axes of the conventional cell."], "caution": "The crystal's structure or ground state is in some doubt; see the notes after the results.", "values": {"band_gap_eV": 2.76, "gap_type": "indirect", "valence_top_at": "M", "conduction_bottom_at": "near k = (0.67, −0.33, 0.33)", "least_direct_gap_eV": 2.97, "least_direct_gap_at": "L", "band_gap_with_spin_orbit_eV": 2.74, "least_direct_gap_with_spin_orbit_eV": 2.85}, "structure": {"cell": {"a": 6.344, "c": 6.114}, "sites": [["Ir", "2c", "1/3", "2/3", 0], ["Br", "6k", 0.3483, 0, 0.2271]], "relaxed_in": "r²SCAN+rVV10", "starting_structure": "a calculated one from the Open Quantum Materials Database"}, "ground_state": {"method": "r²SCAN+rVV10", "program": "dft", "energy_above_hull_meV_per_atom": 10, "band_gap_eV": 1.76, "band_gap_with_spin_orbit_eV": 1.71, "magnetic_order": "none"}, "notes_on_the_results": {"notes": ["The remaining notes are on the crystal's structure and ground state.", "The crystal lies 10 meV per atom above another structure of this formula, one built by analogy in space group Fddd.", "Another structure of this formula, one from the Materials Project in space group C2/m, lies 8 meV per atom below the crystal."]}, "run_times": {"this_property": ["HSE06 single point with band energies, 2 runs (8 atoms, bands at 2 k-points): 7 s (3×3×3 k-mesh) and 21 s (4×4×4 k-mesh) on 16 vCPUs (Intel Xeon).", "HSE06+SOC single point with band energies (8 atoms, 3×3×3 k-mesh, bands at 2 k-points): 65 s on 16 vCPUs (Intel Xeon).", "Together these used 25 vCPU-minutes."]}}